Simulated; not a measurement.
{"formula": "Ba3Mn2TiO9", "space_group": "P6_3/mmc", "property": "Bader charges", "method": {"name": "r²SCAN+U (U = 1.7 eV on Mn and 1.4 eV on Ti), with Bader's analysis of the density", "program": "our DFT code", "known_error": "In our tests on over 100 crystals, our DFT code's and VASP's mean charges of an element differed by 0.01 e in the median, and by about 0.3 e at most, in perchlorates, where our DFT code's match a calculation with all the electrons."}, "notes": ["Sites are numbered by element in the order of the structure's list, and are given only where an element's atoms differ by 0.05 e or more.", "A Bader charge is not an oxidation state: in a salt it's usually smaller, and in an alloy it also counts how the atoms share the space.", "Our own script averages the atoms' charges, and gives any maximum of the density on a bond between two like atoms of a non-metal or metalloid to those atoms.", "The remaining notes are on the crystal's structure and ground state.", "In our tests on oxides, the gap in r²SCAN with a U missed measured ones by 0.5 eV on average, and was about as often too wide as too narrow.", "r²SCAN+U can choose the wrong magnetic order, or give one to a crystal that really has none."], "structure": {"cell": {"a": 5.649, "c": 13.778}, "sites": [["Ba", "2b", 0, 0, 0.25], ["Ba", "4f", "1/3", "2/3", 0.0914], ["Mn", "4f", "1/3", "2/3", 0.657], ["Ti", "2a", 0, 0, 0], ["O", "6h", 0.5214, 0.0428, 0.25], ["O", "12k", 0.1676, 0.3352, 0.5815]], "relaxed_in": "r²SCAN+U (U = 1.7 eV on Mn and 1.4 eV on Ti)", "starting_structure": "a guess, made by putting other elements into another crystal's structure, and relaxing or resizing it with learned potentials"}, "values": {"mean_charges_e": {"Ba": 1.6, "Mn": 1.96, "Ti": 2.36, "O": -1.23}, "charges_of_unlike_sites_e": {"O1": -1.15, "O2": -1.27}, "mean_basin_volumes_Å3": {"Ba": 20.7, "Mn": 6.7, "Ti": 6.9, "O": 12.0}}, "ground_state": {"method": "r²SCAN+U", "program": "our DFT code", "energy_above_hull_meV_per_atom": 4, "magnetic_order": "antiferromagnetic"}, "run_times": {"this_property": ["Our DFT code, r²SCAN+U single point with Bader charges (30 atoms, 147 k-points, spin-polarised): 44 s on 16 vCPUs (AMD EPYC)."]}}